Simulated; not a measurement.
{"formula": "Cu3NbSe4", "space_group": "P-43m", "property": "relaxed structure and ground state", "method": {"name": "PBE0", "program": "dft", "in_general": "The crystal is relaxed with density functional theory in a plane-wave PAW code, using PBE0, a hybrid functional with a quarter of exact exchange, with spin. DFT starts from a learned potential's guess (PET-MAD or PET-OMat) where that lies near the starting structure, and from the starting structure too where the guess goes far. A few collinear magnetic orders are tried wherever a moment survives, and the relaxation keeps the starting symmetry unless such an order lowers it. All this is at 0 K, for perfectly ordered crystals, without zero-point energy, spin–orbit coupling, a Hubbard U or long-range dispersion forces. Here r²SCAN relaxes each crystal first and searches its magnetic orders. PBE0 then relaxes it again on a coarser k-mesh, and its energy is corrected to the usual mesh by the change that r²SCAN shows between the two. In HSE06, where we tested it, that leaves an error of about 2 meV per atom in an insulator, and up to 20 in a metal. Where both functionals give a crystal no moments and a gap of over 0.15 eV, and r²SCAN shows that the coarser mesh displaces its structure, that is corrected in the same way.", "caveats": ["Here k is in the reciprocal axes of the conventional cell. PBE0 is meant for wide gaps. In our tests, those that it put under 5 eV were 0.5 eV too wide on average, though ZnO's and AgCl's were a little too narrow."]}, "values": {"volume_Å3_per_atom": 23.57, "density_g_per_cm3": 5.28, "formation_energy_eV_per_atom": -0.681, "band_gap_eV": 2.96, "least_direct_gap_eV": 3.5, "magnetic_order": "none"}, "structure": {"cell": {"a": 5.734}, "sites": [["Cu", "3c", 0, 0.5, 0.5], ["Nb", "1b", 0.5, 0.5, 0.5], ["Se", "4e", 0.2553, 0.2553, 0.2553]], "relaxed_in": "PBE0", "starting_structure": "a calculated one from the Materials Project", "before_relaxation": {"space_group": "P-43m", "cell": {"a": 5.665}, "sites": [["Cu", "3c", 0, 0.5, 0.5], ["Nb", "1b", 0.5, 0.5, 0.5], ["Se", "4e", 0.2499, 0.2499, 0.2499]]}}, "notes_on_the_results": {"notes": ["Relaxed Cu₃NbSe₄: space group P-43m, 8 atoms in the primitive cell, 23.57 Å³ per atom, 5.28 g/cm³", "Neighbours: Cu has 4 Se at 2.47 Å and 2 Nb at 2.87 Å [CuSe₄ tetrahedron]. Nb has 4 Se at 2.43 Å and 6 Cu at 2.87 Å [NbSe₄ tetrahedron]. Se has 1 Nb at 2.43 Å and 3 Cu at 2.47 Å.", "Formation energy: −0.681 eV per atom, from fcc Cu (space group Fm-3m), bcc Nb (space group Im-3m) and trigonal Se (space group P3_121).", "Magnetism: no moments.", "r²SCAN had relaxed the crystal to 22.70 Å³ per atom.", "Band gap (PBE0): 2.96 eV, indirect, from R to X. The least direct gap is 3.50 eV, at a point near k = (0.5, 0.5, 0.17). On this structure r²SCAN's gap is 1.57 eV, and its least direct gap is 2.04 eV. Here k is in the reciprocal axes of the conventional cell. PBE0 is meant for wide gaps. In our tests, those that it put under 5 eV were 0.5 eV too wide on average, though ZnO's and AgCl's were a little too narrow."]}, "run_times": {"this_calculation": ["r²SCAN single point, 4 runs (8 atoms): from 7 s (32 k-points) to 18 s (54 k-points, spin-polarised) on 4 vCPUs, summing to 42 s.", "r²SCAN relaxation (8 atoms, 54 k-points, 4 steps): 12 s on 4 vCPUs (Intel Xeon Platinum 8259CL).", "PBE0 relaxation (8 atoms, 32 k-points, 4 steps): 35 s on 16 vCPUs (AMD EPYC).", "r²SCAN single point with band energies, 3 runs (8 atoms, 54 k-points): from 10 s (bands at 28 k-points) to 12 s (bands at 46 k-points) on 4 vCPUs (AMD EPYC), summing to 34 s.", "PBE0 single point with band energies (8 atoms, 54 k-points, bands at 3 k-points): 37 s on 16 vCPUs (AMD EPYC).", "Together these used 25 vCPU-minutes."]}}